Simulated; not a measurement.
{"formula": "In3Zr3TiS8", "space_group": "R-3m", "property": "band gap", "method": {"name": "HSE06, without phonons or spin–orbit coupling", "program": "dft", "known_error": "In our tests HSE06 left no gap in two magnets that are measured to have one of about 1 eV or more."}, "notes": ["The calculation keeps the crystal's symmetry, so it could miss a gap that needs orbitals or charges to order, or atoms to pair.", "The remaining notes are on the crystal's structure and ground state.", "Without a U, r²SCAN can turn an insulating sulfide or selenide with moments into a metal, as r²SCAN did GaV₄S₈ in our tests, though most such metals had no gap in HSE06 either.", "r²SCAN can give a metal moments that are too large, or that the real one lacks, and can choose the wrong order."], "caution": "The crystal's structure or ground state is in some doubt; see the notes after the results.", "structure": {"cell": {"a": 7.205, "c": 23.299}, "sites": [["In", "9d", 0.5, 0, 0.5], ["Zr", "9e", 0.5, 0, 0], ["Ti", "3a", 0, 0, 0], ["S", "6c", 0, 0, 0.2677], ["S", "18h", 0.162, 0.838, 0.064]], "relaxed_in": "r²SCAN", "starting_structure": "a calculated one from the Alexandria database"}, "values": {"band_gap_eV": 0.0, "sizes_of_the_largest_moments_within_atomic_spheres_μB": {"Ti": 0.78}}, "ground_state": {"method": "r²SCAN", "program": "dft", "energy_above_hull_meV_per_atom": 64, "band_gap_eV": 0.0, "magnetic_order": "antiferromagnetic", "kind_of_order_is_decided_in_this_method": false}, "notes_on_the_results": {"notes": ["The remaining notes are on the crystal's structure and ground state.", "The magnetic order is undecided, since the lowest states are too close to rank with confidence."]}, "run_times": {"this_property": ["HSE06 single point with band energies, with its SCF unconverged, 2 runs (30 atoms, 32 k-points, bands at 4 k-points, spin-polarised): 1.8 to 3.1 min each on 32 vCPUs (AMD EPYC).", "PBEsol+U single point (30 atoms, 4 k-points, spin-polarised): 17 s on 4 vCPUs (Intel Xeon).", "PBEsol+U search for the lowest filling of the orbitals (30 atoms, 4 k-points, spin-polarised, light settings): 9.1 min on 4 vCPUs (Intel Xeon).", "PBEsol+U single point, 5 runs (30 atoms, 4 k-points, spin-polarised): 14 to 19 s each on 4 vCPUs (Intel Xeon), summing to 86 s.", "HSE06 single point with band energies (30 atoms, 32 k-points, bands at 4 k-points, spin-polarised): 5.0 min on 32 vCPUs (Intel Xeon).", "Together these used 6.0 vCPU-hours."]}}